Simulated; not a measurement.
{"material": "amorphous As₇Se₆₀S₃₃", "nominal_atomic_percent": {"As": 7.0, "S": 33.0, "Se": 60.0}, "how_its_cells_were_made": "A learned potential (a NEP) cooled 6 melts of about 100 atoms (starting temperature 1200 K) at 0.7 K/ps, under 0.3 GPa, and another, PET-MAD, annealed them. VASP, in r²SCAN+rVV10 without spin, then relaxed each glass's atoms and volume at 0 K. The melts were cooled under a load, which was chosen to bring six trial glasses near their measured densities. So fast a quench leaves more disorder than a real glass has, and the composition may really crystallise or unmix.", "cell": "Number 6 of 6. One cell's values scatter about the glass's.", "atoms_in_the_cell": {"As": 8, "S": 33, "Se": 60}, "structure": {"method": "A learned potential's quench, last relaxed in r²SCAN+rVV10 by our DFT code.", "cubic_cell_side_angstrom": 14.537, "positions_angstrom": {"As": [[7.12, 9.51, 7.95], [0.96, 10.08, 1.72], [3.37, 1.83, 3.77], [11.09, 2.51, 1.09], [10.94, 4.26, 3.77], [2.81, 12.65, 0.21], [2.33, 13.27, 5.81], [10.78, 7.66, 5.09]], "S": [[8.42, 7.76, 7.45], [4.19, 14.35, 3.14], [11.05, 12.09, 12.37], [7.83, 11.1, 0.22], [0.69, 6.71, 0.7], [9.06, 6.19, 0.35], [9.58, 9.6, 10.49], [12.37, 6.18, 5.83], [13.22, 1.67, 3.39], [7.36, 6.62, 13.81], [10.4, 7.7, 0.02], [10.61, 11.8, 4.54], [5.81, 9.49, 5.98], [2.29, 11.24, 6.81], [12.03, 5.6, 11.35], [2.93, 9.43, 0.86], [0.64, 12.0, 0.51], [12.88, 7.22, 12.14], [2.76, 12.92, 3.59], [3.98, 11.21, 7.97], [11.58, 1.24, 11.34], [3.25, 1.78, 0.18], [11.63, 0.3, 5.87], [7.13, 6.46, 10.39], [10.37, 2.62, 8.02], [6.81, 3.51, 12.07], [0.17, 5.91, 2.5], [7.32, 10.15, 1.94], [0.03, 13.29, 5.69], [11.76, 4.59, 1.65], [8.36, 2.93, 8.0], [1.24, 1.53, 7.74], [5.26, 0.18, 6.41]], "Se": [[8.35, 11.43, 7.23], [0.25, 0.77, 9.54], [4.59, 3.68, 8.3], [5.55, 2.73, 3.19], [9.31, 6.02, 4.14], [3.89, 13.06, 9.24], [7.6, 2.85, 5.92], [10.46, 9.18, 1.69], [9.21, 12.74, 0.85], [5.81, 7.35, 0.66], [10.2, 11.67, 10.33], [13.35, 0.85, 12.59], [4.67, 0.95, 11.86], [8.61, 11.03, 4.88], [2.14, 2.68, 1.83], [8.34, 4.74, 11.12], [3.38, 12.12, 12.4], [3.48, 8.6, 10.9], [0.3, 3.98, 11.18], [3.26, 4.65, 6.57], [5.84, 14.08, 8.51], [9.84, 3.21, 13.72], [10.31, 14.02, 4.29], [12.67, 10.64, 12.62], [5.58, 7.44, 5.35], [2.63, 3.39, 11.53], [9.44, 2.58, 2.93], [7.71, 14.31, 1.72], [4.02, 9.31, 2.79], [6.87, 6.35, 8.2], [12.1, 8.35, 3.13], [0.43, 11.52, 9.72], [0.04, 7.86, 10.86], [7.14, 1.11, 14.42], [0.45, 8.45, 5.02], [7.26, 0.52, 5.6], [1.62, 6.66, 4.04], [3.8, 4.85, 10.18], [10.74, 0.43, 7.88], [4.56, 10.09, 12.34], [5.8, 13.98, 13.31], [13.61, 13.31, 9.06], [4.84, 4.95, 3.24], [11.41, 8.64, 9.43], [13.88, 12.67, 3.73], [6.34, 1.88, 10.53], [14.15, 2.84, 6.89], [14.32, 0.08, 2.39], [9.83, 1.1, 12.68], [13.82, 7.5, 6.82], [5.47, 11.14, 2.75], [0.22, 11.61, 12.07], [4.31, 5.59, 1.03], [1.96, 0.21, 13.83], [0.0, 3.03, 4.62], [14.03, 3.06, 13.14], [14.12, 8.6, 0.33], [2.03, 7.14, 12.01], [11.01, 6.44, 9.38], [3.58, 6.93, 6.66]]}}, "density": {"method": "The volume that VASP's r²SCAN+rVV10 gave after the learned potential's quench.", "known_error": "It was about 4% under the measured density in 32 chalcogenide glasses and films.", "g_per_cm3": 3.46}, "thermal_conductivity": {"method": "Calculated by the harmonic theory of Allen and Feldman, in r²SCAN+rVV10 without spin, by our plane-wave PAW DFT code. That relaxed the cell's atoms again at its volume, to 0.003 eV/Å, and found its force constants by perturbation theory, at 300 eV and Γ. They were interpolated to 4×4×4 wavevectors, with the long-ranged forces of the Born charges. A mode's diffusivity sums its couplings to the others by the heat flux, and we gave that sum's delta function a Gaussian's standard deviation of 0.4 meV, which is four spacings of the lower half of the modes. The modes have Bose–Einstein statistics, and the structure is frozen at every temperature. Anharmonicity, the long free paths of sound waves, any electrons' heat and a film's interfaces are left out.", "known_error": "It usually reads low, and it failed its check on changes. For about 35 chalcogenide glasses and films at room temperature, it gave a median of about 0.75 of the measured value, and 0.6 to 1.15 for eight in ten. Most bulk selenides read about 0.7, as did Ge₂Sb₂Te₅, the best-measured film, while one laboratory's films and two Te-rich glasses mostly read high. It followed the changes among bulk Ge–Ga–Se glasses, but among like tellurides it did worse than assuming none. Other temperatures are unchecked, and many such glasses soften or crystallise below 600 K.", "at_300_k_w_per_m_k": 0.118, "along_x_y_and_z_at_300_k_w_per_m_k": [0.122, 0.116, 0.116], "by_temperature_w_per_m_k": {"100 K": 0.11, "150 K": 0.115, "200 K": 0.116, "250 K": 0.117, "300 K": 0.118, "400 K": 0.118, "500 K": 0.119, "600 K": 0.119}}, "dielectric_response": {"method": "Perturbation theory in r²SCAN+rVV10 by our DFT code, on one shifted k-point, with the ions' part from the harmonic modes at Γ. One soft mode can dominate that part in a cell.", "known_error": "These weren't checked against measurements, and defect levels in a quenched cell's gap can inflate them. In 99 chalcogenide cells the electronic constant was a median 6% above that of a method in VASP, and the static one 9%.", "electronic_dielectric_constant": 5.94, "static_dielectric_constant": 6.87, "mean_born_charges_e": {"As": 1.43, "S": -0.37, "Se": 0.01}}, "run_times": ["r²SCAN+rVV10 relaxation, perturbation theory with a field and Allen–Feldman sums in our DFT code (101 atoms): 953 s on 16 vCPUs (AMD EPYC)."]}